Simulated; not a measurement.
{"formula": "KNaGdTaO5", "space_group": "P4/nmm", "property": "lattice thermal conductivity", "of": {"temperature_K": 300}, "method": {"name": "the phonons' Boltzmann equation with three-phonon, four-phonon and isotope scattering but none by spins, and wave-like tunnelling between branches, on forces from r²SCAN", "program": "The DFT code, phono3py 4.13 and FourPhonon 1.3, with our own scripts for the force constants", "known_error": "In our test of r²SCAN near 300 K on 7 crystals with such strongly damped phonons, it was typically a factor of 1.4 from the measured value, and mostly too low. None of those was a metal or a magnet, or held hydrogen."}, "notes": ["The crystal is taken as perfectly ordered, and any mixing of its elements on one kind of site, as in a solid solution, would usually lower the conductivity, and greatly if their masses differ widely.", "The conductivity is a mean over directions, for the perfect lattice as it is at 0 K, whether or not that survives to this temperature.", "The force constants were fitted to the forces in 66 randomly displaced supercells, with Born charges found by perturbation theory with PBEsol, on the crystal as relaxed in that.", "The forces are those of the ferromagnetic state that was calculated, at 0 K. Heat that the spins carry is left out, and so is their scattering of phonons. That scattering would lower the lattice's part, above all where the spins are disordered. In our test at 300 K, MnF₂, MnO and MnTe, and NiO and Fe₂O₃ with a U, came out at 0.7 to 1.4 times their measured conductivities, but Cr₂O₃ at 3.4 times.", "The strongest bonds set the cubic forces' share, which says little of a loosely held atom.", "The carriers' medians are weighted by the heat that each mode carries, and that of the free path needn't be the product of the other two. These medians follow whichever modes still carry the heat, so more scattering can raise them.", "Branches are counted from the lowest at each wavevector.", "The phonons' mesh has 405 wavevectors, and a listed mode's share of the heat is that of all its equivalent wavevectors together. The modes nearest Γ also stand for the longer waves that the mesh misses, so their shares, and those of the lowest frequencies, depend on the mesh.", "Tunnelling between branches is in the conductivity, and is left out of the shares of the heat and of the medians.", "An element's sites are numbered in the order in which the structure lists them.", "The heat capacity and the diffusivity too are the vibrations' alone.", "Wavevectors q are in the reciprocal axes of the conventional cell.", "The values leave out spin–orbit coupling.", "The remaining notes are on the crystal's structure and ground state.", "In a wide-gap oxide of Ti, V, Nb, Ta, Mo or W, the gap in r²SCAN is typically 0 to 15% below the measured edge of absorption, by our tests.", "r²SCAN can choose the wrong magnetic order, or give one to a crystal that really has none."], "caution": "Some of these results are doubtful; see the notes after them.", "values": {"conductivity_W_per_m_K": 2.5, "conductivity_by_axis_W_per_m_K": {"a": 2.9, "b": 2.9, "c": 1.8}, "isotopically_pure_conductivity_W_per_m_K": 2.5, "conductivity_in_100_nm_grains_W_per_m_K": 1.9, "conductivity_by_axis_within_one_100_nm_grain_W_per_m_K": {"a": 2.2, "b": 2.2, "c": 1.3}, "frequency_below_which_heat_is_carried_in_100_nm_grains_cm-1": {"50%": 54, "90%": 357}, "percent_of_heat_by_the_lowest_three_branches_in_100_nm_grains": 56, "lattice_thermal_diffusivity_mm2_per_s": 1.1, "isochoric_heat_capacity_MJ_per_m3_K": 2.29, "heat_carriers": {"median_free_path_nm": 26, "median_speed_km_per_s": 2.3, "median_lifetime_ps": 11, "percent_of_heat_capacity_that_carries_half_the_heat": 0.55}, "frequency_below_which_heat_is_carried_cm-1": {"50%": 46, "90%": 282}, "percent_of_heat_by_frequency_cm-1": {"0 to 50": 61, "50 to 100": 16, "100 to 150": 5, "150 to 200": 4, "200 to 250": 3, "250 to 300": 1, "300 to 350": 2, "350 to 400": 3, "400 to 450": 1, "over 450": 4}, "percent_of_heat_by_branch": {"1": 18, "2": 26, "3": 24, "4": 2, "5": 4, "6": 3, "7 to 54": 24}, "modes_that_carry_the_most_heat": [{"branch": 3, "at": "q = (1/9, 0, 0)", "equivalent_wavevectors": 4, "frequency_cm-1": 37, "speed_km_per_s": 5.5, "lifetime_ps": 23, "percent_of_heat": 8.2}, {"branch": 3, "at": "q = (1/9, 0, 1/5)", "equivalent_wavevectors": 8, "frequency_cm-1": 47, "speed_km_per_s": 4.2, "lifetime_ps": 12, "percent_of_heat": 5.0}, {"branch": 2, "at": "q = (1/9, 0, 0)", "equivalent_wavevectors": 4, "frequency_cm-1": 15, "speed_km_per_s": 2.3, "lifetime_ps": 71, "percent_of_heat": 4.5}, {"branch": 3, "at": "q = (1/9, 1/9, 0)", "equivalent_wavevectors": 4, "frequency_cm-1": 46, "speed_km_per_s": 4.7, "lifetime_ps": 17, "percent_of_heat": 4.0}, {"branch": 2, "at": "q = (1/9, 1/9, 1/5)", "equivalent_wavevectors": 8, "frequency_cm-1": 37, "speed_km_per_s": 3.0, "lifetime_ps": 17, "percent_of_heat": 3.2}, {"branch": 1, "at": "q = (1/9, 0, 0)", "equivalent_wavevectors": 4, "frequency_cm-1": 15, "speed_km_per_s": 2.3, "lifetime_ps": 47, "percent_of_heat": 3.0}, {"branch": 1, "at": "q = (1/9, 0, 1/5)", "equivalent_wavevectors": 8, "frequency_cm-1": 24, "speed_km_per_s": 2.2, "lifetime_ps": 24, "percent_of_heat": 2.9}, {"branch": 2, "at": "q = (1/9, 0, 1/5)", "equivalent_wavevectors": 8, "frequency_cm-1": 30, "speed_km_per_s": 2.6, "lifetime_ps": 16, "percent_of_heat": 2.5}], "heat_capacity_weighted_anharmonic_linewidth_percent_of_frequency": 5.2, "cubic_forces_at_classical_thermal_displacements_percent_of_harmonic": 16, "four_phonon_percent_of_heat_carrying_phonons_scattering": 12, "tunnelling_percent_of_conductivity": 15}, "structure": {"origin_choice": 2, "cell": {"a": 5.666, "c": 8.215}, "sites": [["K", "2a", 0.75, 0.25, 0], ["Na", "2c", 0.25, 0.25, 0.2413], ["Gd", "2b", 0.75, 0.25, 0.5], ["Ta", "2c", 0.25, 0.25, 0.7394], ["O", "2c", 0.25, 0.25, 0.9641], ["O", "8j", 0.018, 0.018, 0.6677]], "relaxed_in": "r²SCAN", "starting_structure": "a calculated one from the Materials Project"}, "ground_state": {"method": "r²SCAN", "program": "dft", "energy_above_hull_meV_per_atom": 0, "magnetic_order": "ferromagnetic", "kind_of_order_is_decided_in_this_method": false}, "notes_on_the_results": {"notes": ["The conductivity would be 15% higher without four-phonon scattering, and unchanged in the relaxation-time approximation.", "Our own correction for the longest sound waves, which phono3py's mesh samples poorly, gives 14% of the conductivity.", "The grains' walls are taken to scatter every phonon. The conductivity in grains includes 0.39 W/(m K) of tunnelling, which was calculated again with the walls' scattering added to the modes' widths. The values by axis within one grain include tunnelling.", "Tunnelling isn't calculated again for the mean values without four-phonon scattering and with one isotope of each element, but is held at 0.39 W/(m K).", "By the fitted force constants, the lowest optical mode at Γ is 68 cm⁻¹, moving the atoms mostly along c, with 87% of its kinetic energy on K and 13% on Gd; and the lowest mode of the waves that double the cell, at M, is 22 cm⁻¹, moving the atoms mostly along c, with 59% of its kinetic energy on K, 20% on O (14% on O2) and 10% on Ta. Under 40 cm⁻¹ the fit can be off by tens of cm⁻¹, and can hide a weak instability. A mode can be low because its atoms are heavy, so these shares needn't show which atom is held most loosely.", "At 300 K its phonons are strongly damped. Heat then also shifts their frequencies, which is left out, and can change the value by a third or more.", "A separate calculation of its harmonic spectrum, by frozen waves, found no imaginary mode at its own wavevectors.", "The remaining notes are on the crystal's structure and ground state.", "The magnetic order is undecided, since the lowest states are too close to rank with confidence.", "The gap depends on the order: in r²SCAN and on the same k-points, another state, with opposed spins and no net moment, has a gap that is 0.31 eV wider."]}, "run_times": {"this_property": ["Drawing of randomly displaced supercells: 2 s on 4 vCPUs (AMD EPYC).", "r²SCAN single point, 70 runs (spin-polarised): from 13 s (54 atoms, 2×2×2 k-mesh) to 71 s (90 atoms, 9 k-points) on 16 vCPUs (AMD EPYC), summing to 33 min.", "PBEsol single point, 2 runs (18 atoms, spin-polarised): 13 s (36 k-points) and 21 s (150 k-points) on 4 vCPUs (AMD EPYC).", "PBEsol relaxation (18 atoms, 36 k-points, spin-polarised, 7 steps): 25 s on 4 vCPUs (AMD EPYC).", "PBEsol single point with band energies, 2 runs (18 atoms, 150 k-points, spin-polarised): 8 s (bands at 21 k-points) and 13 s (bands at 44 k-points) on 16 vCPUs (AMD EPYC).", "PBEsol DFPT permittivity and Born charges with their ground state (18 atoms, 36 k-points, further k-points of its own for the field's response, spin-polarised): 28 s on 16 vCPUs (AMD EPYC).", "phono3py and FourPhonon, phonon Boltzmann transport with three-phonon scattering and randomly sampled four-phonon processes, after a fit of force constants to given forces (18 atoms, 405 three-phonon q-points): 3.5 min on 16 vCPUs (AMD EPYC).", "Together these used 10 vCPU-hours."]}}